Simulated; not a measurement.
{"formula": "SnO2", "space_group": "P4_2/mnm", "property": "point defect", "of": {"defect": "interstitial K"}, "method": {"name": "r²SCAN supercell at one k-point, searched from several starting structures in PBEsol, relaxed in VASP, given its energies by single points in our DFT code, corrected for its size, and set against HSE06's band edges, with VASP's changes of energy in a larger supercell of 144 atoms", "program": "VASP 6.6.1 for the supercells' structures, with our DFT code for their energies, our DFT code for the band edges and the permittivity, and pydefect 0.10.1 for the correction", "known_error": "This sort of defect wasn't checked systematically, but donors' levels deeper than 0.1 eV were 0.4 eV from measured ones on average, and anion vacancies' 0.6 eV; formation energies were 0.5 eV off for Schottky and Frenkel pairs, nearly all in halides, and a like calculation of neutral oxygen vacancies was 0.8 eV off; those tests had no larger supercell. All those tests but the oxygen vacancies' had VASP's energies for the supercells, and not our DFT code's. The cells weren't relaxed again in our DFT code, which would usually change the energies only slightly."}, "notes": ["Charges from +1 to −1 were calculated, in a supercell of 72 atoms whose images lie 9.5 Å apart. There, at one mean-value k-point, away from Γ, VASP relaxed eight defect structures with PBEsol, and then, with r²SCAN, the best at each charge that the defect held. A relaxation stops, often at its first step in the second functional, once it is predicted to gain under 4 meV more in the first or 8 meV in the second, and that gain is counted. One that runs out of steps may have up to 50 meV left. The size correction (after Kumagai and Oba) uses a static permittivity of 9.6 to 11.9 by axis.", "O₂ is taken as no richer than at 1000 K and 1 bar, and all else is at 0 K.", "Only its likeliest places were calculated, so a lower one may have been missed. Only the nearest neighbours are listed, so longer bonds may be left out. HSE06 often makes so wide a gap too narrow, by a few tenths of an eV or, in the widest, by over 2 eV, so levels may lie further from one edge or both than is given, and one just inside the true gap may be missed. The edges' error also passes into the formation energies of charged states, and of those with a shallow or localised carrier.", "The remaining notes are on the crystal's structure and ground state.", "The gap of an oxide of Zn, Cd, In or tetravalent Sn in r²SCAN is often half the real one."], "values": {"host_band_gap_eV": 2.84, "stable_charges": [1, 0], "transition_levels": [{"charges": "+1/0", "above_valence_band_eV": 2.81, "below_conduction_band_eV": 0.02, "kind": "shallow donor"}], "formation_energy_with_fermi_level_at_valence_band_top_eV": {"+1": 3.09, "0": 5.9}, "formation_energy_with_fermi_level_in_mid_gap_eV": 4.51, "growth_for_these_energies": {"favours_the_defect": "most", "chemical_potentials_from_elements_at_0_K_eV": {"K": -1.5}, "in_equilibrium_with": ["elemental Sn", "solid K₂Sn₃O₇ from the Materials Project"]}}, "structure": {"cell": {"a": 4.76, "c": 3.201}, "sites": [["Sn", "2a", 0, 0, 0], ["O", "4f", 0.3059, 0.3059, 0]], "relaxed_in": "r²SCAN", "starting_structure": "a measured one from the Crystallography Open Database"}, "ground_state": {"method": "r²SCAN", "program": "our DFT code", "energy_above_hull_meV_per_atom": 0, "magnetic_order": "none"}, "notes_on_the_results": {"notes": ["Aligned by the mean electrostatic potential, HSE06's valence-band top lies 0.90 eV below r²SCAN's, and its conduction-band bottom 0.15 eV above r²SCAN's, whose gap is 1.80 eV with the supercell's settings. These values leave out spin–orbit coupling, which hardly changes the ground state's gap. Unless it is said below, a deep level stays put while those edges move, so its depth changes by that edge's shift.", "The formation energies and levels are from single points in our DFT code with r²SCAN, at the same k-point, on the structures that VASP relaxed: the perfect cell's and the defect's at a charge of +1. The elements' energies are our DFT code's too, as the chemical potentials are. The structures, the spins, the orbitals that decide which states count, the band masses and the changes in the larger supercell are VASP's. So are r²SCAN's own gap and band edges above.", "With r²SCAN, VASP also relaxed the states that are stable or nearly so in a larger supercell, of 144 atoms whose images lie 13.5 Å apart, and corrected them likewise. That changed their energies by +0.10 eV at +1. The results include those changes, while the structures and any other state's energy are the first cell's. Counting from the valence-band top, the first cell alone gave (+1/0) shallow, about 0.025 eV from the conduction-band bottom by a hydrogen-like model. A still larger cell might move the formation energy by up to as much again, either way.", "The level (+1/0) is shallow: no deeper state of its electron was found by a search that began in PBEsol, and a hydrogen-like model with a calculated band mass of 0.22 free-electron masses binds it by roughly 0.025 eV.", "At a charge of +1, it has 6 O at 2.29 to 2.68 Å and 2 Sn at 2.74 Å.", "From its element at 0 K, whatever else that would form, it costs 1.50 eV less.", "The functionals r²SCAN, HSE06 and DD-RSH-CAM agree that this defect can turn positive (a donor level), and that it is stable at a charge of +1 and 0. A level counts here however deep it is, and needn't dope the crystal. The one level that can be compared is (+1/0): r²SCAN, HSE06 and DD-RSH-CAM make it shallow by the same hydrogen-like model, and differ by under 1% of the gap. These results aren't independent: each hybrid starts from r²SCAN's structures and spins and tries no other charge, and r²SCAN takes HSE06's band edges. The programs differ too, since r²SCAN's energies are our DFT code's and a hybrid's are VASP's, which can account for part of any disagreement."]}, "run_times": {"this_property": ["Our DFT code, r²SCAN single point, 3 runs: from 2 s (6 atoms, 175 k-points) to 2.0 min (73 atoms, 1 k-point, charged cell) on 4 vCPUs, summing to 2.3 min.", "Our DFT code, HSE06 single point (6 atoms, 175 k-points): 9 s on 16 vCPUs (AMD EPYC).", "Our DFT code, r²SCAN single point with band energies (6 atoms, 250 k-points, bands at 4 k-points): 5 s on 4 vCPUs (AMD EPYC).", "Our DFT code, r²SCAN DFPT Γ-point phonons, permittivity and Born charges with their ground state (6 atoms, 192 k-points, further k-points of its own for the field's response): 4 s on one H100 GPU.", "pydefect, finite-size charge corrections, 9 runs: 2 to 3 s each on 4 vCPUs (AMD EPYC), summing to 24 s.", "Its runs, timed or not, include those on the perfect crystal, and any on an element, but not those behind its hull of competing phases."]}}